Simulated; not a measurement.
{"formula": "PtGaTaO6", "space_group": "P4_2nm", "property": "lattice thermal conductivity", "of": {"temperature_K": 600}, "method": {"name": "the phonons' Boltzmann equation with three-phonon, four-phonon and isotope scattering, and wave-like tunnelling between branches, on forces from r²SCAN", "program": "The DFT code, phono3py 4.13 and FourPhonon 1.3, with our own scripts for the force constants", "known_error": "In our test of r²SCAN near 300 K on 44 crystals that are bonded in three dimensions, it lay typically 13% above single crystals' measured values and 50% above polycrystals', and one in ten was off by a factor of 2."}, "notes": ["The crystal is taken as perfectly ordered, and any mixing of its elements on one kind of site, as in a solid solution, would usually lower the conductivity, and greatly if their masses differ widely.", "The conductivity is a mean over directions, for the perfect lattice as it is at 0 K, whether or not that survives to this temperature.", "The force constants were fitted to the forces in 78 randomly displaced supercells, with Born charges found by perturbation theory with r²SCAN.", "The strongest bonds set the cubic forces' share, which says little of a loosely held atom.", "The carriers' medians are weighted by the heat that each mode carries, and that of the free path needn't be the product of the other two. These medians follow whichever modes still carry the heat, so more scattering can raise them.", "Branches are counted from the lowest at each wavevector.", "The phonons' mesh has 405 wavevectors, and a listed mode's share of the heat is that of all its equivalent wavevectors together. The modes nearest Γ also stand for the longer waves that the mesh misses, so their shares, and those of the lowest frequencies, depend on the mesh.", "Tunnelling between branches is in the conductivity, and is left out of the shares of the heat and of the medians.", "Wavevectors q are in the reciprocal axes of the conventional cell.", "The values leave out spin–orbit coupling.", "The remaining notes are on the crystal's structure and ground state.", "In our tests on compounds of Rh, Ir, Pd, Pt or Au with oxygen or a halogen, the gap in r²SCAN was typically 30 to 50% narrower than HSE06's, which may itself be too wide."], "values": {"conductivity_W_per_m_K": 6.6, "conductivity_by_axis_W_per_m_K": {"a": 6.5, "b": 6.5, "c": 6.7}, "isotopically_pure_conductivity_W_per_m_K": 6.6, "conductivity_in_100_nm_grains_W_per_m_K": 4.6, "conductivity_by_axis_within_one_100_nm_grain_W_per_m_K": {"a": 4.8, "b": 4.8, "c": 4.3}, "frequency_below_which_heat_is_carried_in_100_nm_grains_cm-1": {"50%": 87, "90%": 233}, "percent_of_heat_by_the_lowest_three_branches_in_100_nm_grains": 57, "lattice_thermal_diffusivity_mm2_per_s": 1.9, "isochoric_heat_capacity_MJ_per_m3_K": 3.48, "heat_carriers": {"median_free_path_nm": 40, "median_speed_km_per_s": 3.1, "median_lifetime_ps": 10, "percent_of_heat_capacity_that_carries_half_the_heat": 0.64}, "frequency_below_which_heat_is_carried_cm-1": {"50%": 67, "90%": 183}, "percent_of_heat_by_frequency_cm-1": {"0 to 50": 30, "50 to 100": 42, "100 to 150": 14, "150 to 200": 6, "200 to 250": 2, "250 to 300": 2, "over 300": 4}, "percent_of_heat_by_branch": {"1": 33, "2": 17, "3": 18, "4": 4, "5": 8, "6": 2, "7 to 54": 16}, "modes_that_carry_the_most_heat": [{"branch": 3, "at": "q = (1/9, 0, 1/5)", "equivalent_wavevectors": 8, "frequency_cm-1": 69, "speed_km_per_s": 6.1, "lifetime_ps": 13, "percent_of_heat": 5.2}, {"branch": 1, "at": "q = (1/9, 0, 0)", "equivalent_wavevectors": 4, "frequency_cm-1": 27, "speed_km_per_s": 3.4, "lifetime_ps": 67, "percent_of_heat": 5.1}, {"branch": 3, "at": "q = (1/9, 0, 0)", "equivalent_wavevectors": 4, "frequency_cm-1": 45, "speed_km_per_s": 5.5, "lifetime_ps": 20, "percent_of_heat": 4.0}, {"branch": 3, "at": "q = (0, 0, 1/5)", "equivalent_wavevectors": 2, "frequency_cm-1": 51, "speed_km_per_s": 6.9, "lifetime_ps": 27, "percent_of_heat": 3.8}, {"branch": 1, "at": "q = (1/9, 0, 1/5)", "equivalent_wavevectors": 8, "frequency_cm-1": 34, "speed_km_per_s": 3.0, "lifetime_ps": 34, "percent_of_heat": 3.4}, {"branch": 1, "at": "q = (1/9, 1/9, 1/5)", "equivalent_wavevectors": 8, "frequency_cm-1": 34, "speed_km_per_s": 2.9, "lifetime_ps": 38, "percent_of_heat": 3.1}, {"branch": 1, "at": "q = (2/9, 1/9, 1/5)", "equivalent_wavevectors": 16, "frequency_cm-1": 54, "speed_km_per_s": 3.4, "lifetime_ps": 14, "percent_of_heat": 2.7}, {"branch": 1, "at": "q = (2/9, 1/9, 0)", "equivalent_wavevectors": 8, "frequency_cm-1": 53, "speed_km_per_s": 5.1, "lifetime_ps": 10, "percent_of_heat": 2.3}], "heat_capacity_weighted_anharmonic_linewidth_percent_of_frequency": 3.0, "cubic_forces_at_classical_thermal_displacements_percent_of_harmonic": 20, "four_phonon_percent_of_heat_carrying_phonons_scattering": 8, "tunnelling_percent_of_conductivity": 9}, "structure": {"cell": {"a": 4.619, "c": 9.177}, "sites": [["Pt", "2a", 0, 0, 0], ["Ga", "2a", 0, 0, 0.3332], ["Ta", "2a", 0, 0, 0.6669], ["O", "4c", 0.1928, 0.1928, 0.169], ["O", "4c", 0.1939, 0.1939, 0.5015], ["O", "4c", 0.1982, 0.1982, 0.829]], "relaxed_in": "r²SCAN", "starting_structure": "a calculated one from the Alexandria database"}, "ground_state": {"method": "r²SCAN", "program": "dft", "energy_above_hull_meV_per_atom": 27, "magnetic_order": "none"}, "notes_on_the_results": {"notes": ["The conductivity would be 8% higher without four-phonon scattering, and 1% higher in the relaxation-time approximation.", "Our own correction for the longest sound waves, which phono3py's mesh samples poorly, gives 14% of the conductivity.", "The grains' walls are taken to scatter every phonon. The conductivity in grains includes 0.63 W/(m K) of tunnelling, which was calculated again with the walls' scattering added to the modes' widths. The values by axis within one grain include tunnelling.", "Tunnelling isn't calculated again for the mean values without four-phonon scattering and with one isotope of each element, but is held at 0.62 W/(m K).", "By the fitted force constants, the lowest optical mode at Γ is 82 cm⁻¹, moving the atoms mostly perpendicular to c, with 73% of its kinetic energy on Ta and 15% on Ga; and the lowest mode of the waves that double the cell, at Z, is 53 cm⁻¹, moving the atoms mostly perpendicular to c, with 46% of its kinetic energy on Ta, 26% on Pt, 14% on Ga and 14% on O. A mode can be low because its atoms are heavy, so these shares needn't show which atom is held most loosely.", "A separate calculation of its harmonic spectrum, by frozen waves, found no imaginary mode at its own wavevectors."]}, "run_times": {"this_property": ["Drawing of randomly displaced supercells: 2 s on 4 vCPUs (AMD EPYC).", "r²SCAN single point, 82 runs: from 7 s (54 atoms, 12 k-points) to 50 s (90 atoms, 3×3×3 k-mesh) on 16 vCPUs, summing to 22 min.", "r²SCAN DFPT permittivity and Born charges with their ground state (18 atoms, 64 k-points, further k-points of its own for the field's response): 19 s on 16 vCPUs (AMD EPYC).", "phono3py and FourPhonon, phonon Boltzmann transport with three-phonon scattering and randomly sampled four-phonon processes, after a fit of force constants to given forces (18 atoms, 405 three-phonon q-points): 2.9 min on 16 vCPUs (AMD EPYC).", "Together these used 6.7 vCPU-hours."]}}